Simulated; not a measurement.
{"fragment": "NH2", "formula": "H2N", "covered_by": "CH2CHCH2*, 3 in the cell, or 3.0 a nm²", "face": "Rh(111)", "about": "Part of a network of reactions for the thermal atomic layer deposition of Rh on itself. The slab was cut from the crystal at rev-vdW-DF2's lattice (a = 3.811 Å), and is 6.6 Å thick, with its lowest 50% of atoms held. In rev-vdW-DF2's tests of this slab with Cl, CO and an adatom, a finer k-mesh than the energies' moved an energy of adsorption by up to 0.01 eV (0.6%), a wider cell (where the site was the same) by 0.04 eV (2.1%), and more held layers by 0.06 eV (3.0%), where the percentages are of those energies' mean size. The clean slab has no moment in rev-vdW-DF2, but r²SCAN+rVV10 has a magnetic state that is 3 meV an atom lower, which isn't used.", "method": "Plane-wave PAW DFT in our DFT code. rev-vdW-DF2 made the structures and vibrations, from starts that learned potentials proposed, and r²SCAN+rVV10, optB88-vdW and RPBE are single points on those structures. optB88-vdW is close kin to rev-vdW-DF2, so their agreement shows little. RPBE has no dispersion, so it binds large fragments too weakly, to the slab and to each other. A star marks what is adsorbed. Energies are electronic, with no zero-point energy unless they say so. PET-MAD ran with D3 dispersion. The slab is Rh64, with its lowest 32 atoms held, in a cell of 1.01 nm² by 22.5 Å, with a dipole correction. Its k-mesh is 2×2 shifted for structures and 3×3 shifted for energies, which are extrapolated from a Gaussian smearing of 0.2 eV. Each energy had a search for lower electronic states. rev-vdW-DF2's also tested for a magnet, and the other methods have spin only where it found one. In a bond or a structure the slab's atoms are marked (s) and the layer's (l), and z is from the slab's highest atom under the layer alone. Atoms count as bonded within 1.22 times the sum of their covalent radii plus 0.1 Å, and hollows of different stacking aren't told apart. Wavenumbers are with the slab held still, so by the reduced mass the stretch of a bond to one of its atoms is too low, by up to about half where that atom is much the lighter. The layer is held still too, so the stretch of a heavy atom's bond to one of its light atoms can be several times too low. The layer's copies are spectators, and whatever the equation names is added to them. Every structure has that same count, which stay whole on the slab but are arranged anew, and its energy is taken against the layer alone, as its own search arranged it, which needn't be the lowest way. What is added can squeeze the spectators into the rest of a small cell, which can cost more than on a wide face at this coverage. Only a metal atom that is added, bare or in a complex, may bond to spectators, and not if one of its ligands is their like. Any other bond to one counts as another species, and so as another step. Whether such a layer would form, or last at a process's temperature, isn't tested here.", "the_layer_alone_in_rev-vdW-DF2": {"copies_by_their_bonds": {"C to 1 Rh (×3)": 3}}, "known_errors": ["Against 9 binding energies of H, O and small molecules on Ru, Rh and Ir, derived from measurements, the mean absolute error was 0.33 eV (29% of the mean size) in rev-vdW-DF2, 0.49 (43%) in r²SCAN+rVV10, 0.33 (29%) in optB88-vdW and 0.29 (25%) in RPBE. In rev-vdW-DF2, all of them were too strong. RPBE's error is mostly that of NH₃ and two alkanes, which it binds too weakly or not at all. In rev-vdW-DF2, 7 differences between them of over 0.2 eV (0.61 on average) were 25% off, and 100% had the right sign. So rev-vdW-DF2 missed our pass mark (0.2 eV and 25%, with differences under 50% off and 85% right in sign). Trends between faces are barely tested. No measured case had a halogen, a precursor or a large ligand, or was on Mo or a compound.", "That check is of clean faces. Among spectators only two values were checked, water's binding among O on Ru and CO's barrier to burning among O on Rh (with 0.44 of a layer, against the measured 0.5), and the mean absolute error was 0.18 eV (20% of the mean size) in rev-vdW-DF2, 0.33 (37%) in r²SCAN+rVV10, 0.18 (21%) in optB88-vdW and 0.27 (30%) in RPBE. These are too few for a pass.", "A lower arrangement may exist. A fragment that is no step's reactant has seldom had such a start.", "Of 161 random states and tops on covered faces, a search twice as long from another seed found one lower by over 0.1 eV for 29 (18%), by 1.12 eV at most, and only a higher one for 25. It found one for 1 of the 2 that had none.", "In 14 random cases with no spin in the narrower cells, VASP's r²SCAN+rVV10 gave the saddles' heights over their two ends within 0.008 eV of this program's on average (1.0% of their mean size), and 0.04 eV at worst."], "search": "The learned potential PET-MAD relaxed 56 starts, and then 32 changes to the lowest. Some were set aside, as it bonded to a spectator (3 starts); a spectator broke up (1 start). Another learned potential relaxed the lowest again. DFT relaxed 4 of the proposed structures.", "reaction": "NH3(g) → NH2* + 0.5 H2(g)", "its_energy_eV": {"covered": {"rev-vdW-DF2": -0.27, "r²SCAN+rVV10": -0.38, "optB88-vdW": -0.27, "RPBE": 0.5, "range": "0.88 eV, 248% of their mean size (0.11 eV without RPBE)", "signs": "differ, but only by RPBE's"}, "clean": {"rev-vdW-DF2": -0.48, "r²SCAN+rVV10": -0.57, "optB88-vdW": -0.48, "RPBE": 0.08}}, "rise_from_the_clean_face_eV": {"rev-vdW-DF2": 0.21, "r²SCAN+rVV10": 0.2, "optB88-vdW": 0.21, "RPBE": 0.42, "range": "0.22 eV, 85% of their mean size (0.01 eV without RPBE)", "signs": "agree"}, "in_rev-vdW-DF2": {"bonded": "N to 2 Rh", "bonded_on_the_clean_face": "N to 2 Rh", "bonds_to_the_slab_Å": {"N1–Rh(s)": [2.07, 2.08]}, "own_bonds_Å": {"N1–H2": 1.02, "N1–H3": 1.02}, "bader_charge_e": -0.27, "bader_charges_e": {"N1": -0.98, "H2": 0.35, "H3": 0.35}, "work_function_eV": {"the_layer_alone": 4.13, "with_it": 3.95}, "wavenumbers_cm-1": "173 317 464 616 649 690 1465 3314 3407", "to_the_nearest_spectators_Å": ["H2–H(l) 2.60", "H2–H(l) 2.78", "N1–H(l) 3.46"], "structure_Å": "N1 0.00 0.00 1.48; H2 0.04 -0.84 2.08; H3 0.01 0.83 2.08; Rh(s) -1.32 0.03 -0.11; Rh(s) 1.32 0.06 -0.11; H(l) -1.31 -3.05 2.26; H(l) 1.79 -2.98 2.32; H(l) -3.07 1.42 2.17"}, "run_times": ["a search for a fragment's layers with the learned potential PET-MAD (136 atoms): 3,012 s on 16 vCPUs (AMD EPYC).", "anneals by molecular dynamics, and relaxations with a learned potential, and not DFT (88 atoms): 107 s on one shared H100.", "relaxations with a learned potential, and not DFT, 2 runs (88 to 91 atoms): 1 s each on one shared H100.", "rev-vdW-DF2 relaxation of a slab in our DFT code, 9 runs (88 to 91 atoms): 63 to 145 s each on 16 vCPUs (AMD EPYC).", "rev-vdW-DF2 single point on a slab in our DFT code, with a search for lower electronic states, 4 runs (88 to 91 atoms): 24 to 322 s each on 16 vCPUs (AMD EPYC).", "a search for a fragment's poses with the learned potential PET-MAD (67 atoms): 59 s on 16 vCPUs (AMD EPYC).", "a search for a fragment's poses among spectators with the learned potential PET-MAD (91 atoms): 279 s on 16 vCPUs (AMD EPYC).", "r²SCAN+rVV10 single point on a slab in our DFT code, with a search for lower electronic states, 2 runs (88 to 91 atoms): 127 to 174 s each on 16 vCPUs (AMD EPYC).", "optB88-vdW single point on a slab in our DFT code, with a search for lower electronic states, 2 runs (88 to 91 atoms): 53 to 74 s each on 16 vCPUs (AMD EPYC).", "RPBE single point on a slab in our DFT code, with a search for lower electronic states, 2 runs (88 to 91 atoms): 41 to 50 s each on 16 vCPUs (AMD EPYC).", "rev-vdW-DF2 force constants of an adsorbate by finite differences in our DFT code (91 atoms): 273 s on 16 vCPUs (AMD EPYC)."]}